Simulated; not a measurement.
{"title": "Diffusion of Sb through Ti₂N, by Ti vacancies", "series": ["Guests in Ti₂N, on the Ti site", "Sb in conducting nitrides, on a metal's site"], "method": "Plane-wave PAW DFT in our DFT code, in a neutral periodic cell of the ideal crystal, of fixed size, at 0 K, with no zero-point energy or spin–orbit coupling. The learned potential PET-MAD-S 1.6 proposed starting structures, and gives none of the values. r²SCAN relaxed them with quicker settings: a 2×2×2 k-mesh, a smearing of 0.2 eV, coarser grids, larger cores for a host's late metals, and plane waves that fade out around 390 eV. r²SCAN's energies are single points at those structures, on a 6×6×6 mesh (interpolated from a coarser one) with that cutoff at 510 eV and a search for lower electronic and magnetic states, and are extrapolated from a smearing of 0.1 eV to none. PBEsol, RPBE and optB86b-vdW gave single points on the coarse mesh, with spin only where r²SCAN has moments and with those structures stretched to each one's own lattice, and take r²SCAN's correction for the mesh.", "search": "The potential found 48 forms and tried 152 paths between them. r²SCAN then made 45 relaxations, screened the saddles that could matter by single points, and made 47 climbing-image elastic bands, from bent starts. No saddle's vibrations were calculated. The search allows one vacancy, within 5.2 Å of the guest, and at most one host atom on a wrong site, so it leaves out clusters of vacancies. This is diffusion through the perfect lattice, while in a real film grain boundaries are often much faster.", "definitions": "The migration barrier is the highest saddle of the lowest path found on which the guest can travel without end, over the defect's lowest form. The pair has to travel as a whole, so the vacancy must also get round the guest, or leave it and come back. A binding energy is positive where the two attract. The activation energies are the highest saddle over the lone guest on its site, with and without the cost of making the vacancy, and hold at low temperature while few guests are paired. But where a vacancy costs less than the binding energy, most guests on these sites are paired in equilibrium, so the one with equilibrium vacancies counts from the pair, and equals the migration barrier. Clusters aren't allowed for. A guest that prefers another sort of site has to pay that difference too. A removed host atom goes to a reservoir at either of two limits. Each is where the host meets that pure element (hexagonal close-packed Ti; N₂ gas) or, if that comes first, where the other element's vacancies cost nothing. Each method has its own limits, which are named as in r²SCAN. These are outer bounds, which ignore antisites, the host's other compounds and any that the guest would form. A relaxation volume is by how much the defect would swell the crystal at a fixed shape (which the bulk modulus also assumes), and directions are on the conventional cell's three axes.", "known_errors": "Against measurements, the main method's activation energies with equilibrium vacancies, taken at a pure element's chemical potential or midway between the two and not at these records' narrower limits, were 51% off on average (2.25 eV, and at worst 101% too high, for Mo in MoSi₂) for 10 cases in TiC, ZrC, NbC, NiAl, MoSi₂, TiSi₂, CoSi₂ and TiN, and 9 were too high. That misses our mark for the values. The other functionals erred alike. The cell's size and the search's limits explain a part. The rest, which wasn't tested, is probably that real samples are off stoichiometry, and diffuse by clusters of defects or along boundaries. So diffusion in a real film may be many decades faster. The barrier wasn't checked apart from the other terms. In tests, a final mesh 1.6 times as dense moved 9 barriers by 0.01 eV on average (0.4% of their size, and 0.03 eV at most), and 21 vacancies' formation energies by 0.03 eV on average (1.4% of their size, and 0.13 eV at most). Cells of twice the size moved 14 barriers by 0.09 eV on average (3.0% of their size, and 0.39 eV at most), and 12 vacancies' formation energies by 0.07 eV on average (2.3% of their size, and 0.29 eV at most). VASP in our DFT code's place moved 7 barriers by 0.01 eV on average (0.3% of their size, and 0.02 eV at most), and 4 vacancies' formation energies by 0.01 eV on average (0.3% of their size, and 0.02 eV at most). The search can miss a lower path or form. Of 53 routes that a test searched again, twice as hard and with other potentials, 4 ended with a saddle or a resting form over 0.1 eV lower, and 2 with one that much higher, by up to 23% of the barrier. Binding energies are less sure in proportion. The denser mesh moved 7 of them by 0.03 eV on average (9% of their size, and 0.06 eV at most), and the larger cells moved 10 by 0.04 eV (10%, and 0.14 eV at most).", "doubts": ["Some of these results are doubtful; see the notes after them."], "host": {"name": "Ti₂N", "structure": "anti-rutile", "space_group": "P4_2/mnm (136)", "r²SCAN lattice constants, Å": [4.935, 4.935, 3.023], "r²SCAN bulk modulus, GPa": 217, "supercell": "96 sites, at least 11.57 Å from their images", "formation energy, eV per atom": {"r²SCAN": -1.47, "PBEsol": -1.47, "RPBE": -1.18, "optB86b-vdW": -1.45}, "r²SCAN chemical potentials, in eV from the pure elements'": {"Ti-rich": {"Ti": 0.0, "N": -4.4}, "N-rich": {"Ti": -2.2, "N": 0.0}}}, "values": {"migration barrier, eV": {"r²SCAN": 2.8, "PBEsol": 2.67, "RPBE": 2.57, "optB86b-vdW": 2.64}, "vacancy's formation energy, eV": {"against pure Ti": {"r²SCAN": 3.86, "PBEsol": 4.1, "RPBE": 3.46, "optB86b-vdW": 3.94}, "Ti-rich": {"r²SCAN": 3.86, "PBEsol": 4.1, "RPBE": 3.46, "optB86b-vdW": 3.94}, "N-rich": {"r²SCAN": 1.66, "PBEsol": 1.89, "RPBE": 1.69, "optB86b-vdW": 1.76}}, "activation energy with equilibrium vacancies, eV": {"Ti-rich": {"r²SCAN": 4.2, "PBEsol": 4.48, "RPBE": 3.85, "optB86b-vdW": 4.18}, "N-rich": {"r²SCAN": 2.8, "PBEsol": 2.67, "RPBE": 2.57, "optB86b-vdW": 2.64}}, "binding energy of the lowest pair, eV": {"r²SCAN": 2.46, "PBEsol": 2.28, "RPBE": 2.19, "optB86b-vdW": 2.4}, "activation energy at a fixed concentration of vacancies, eV": {"r²SCAN": 0.34, "PBEsol": 0.39, "RPBE": 0.39, "optB86b-vdW": 0.24}, "r²SCAN binding energy of a pair 4.15 Å apart, partly with the quicker settings, eV": 0.31, "the path's highest hop that moves the guest": {"in which": "an atom of N moves 2.23 Å and the guest moves 1.06 Å", "its top over the lowest pair, eV": {"r²SCAN": 2.21, "PBEsol": 2.22, "RPBE": 2.02, "optB86b-vdW": 2.14}}, "directions": "That barrier is for travel in all three dimensions.", "agreement": "r²SCAN, PBEsol, RPBE and optB86b-vdW put the migration barrier from 2.57 to 2.80 eV, a spread of 8% of r²SCAN's value."}, "rates": {"about": "Each is log₁₀ of a rate in s⁻¹, as ν exp(−E/kT) with that functional's energy. ν is 5.8 THz, the frequency in a sine-shaped well of the limiting hop's r²SCAN height, length and mass. That leaves out the entropy and the number of equivalent hops, which can add two or more decades, and an error of 0.1 eV is 0.75 decades at 400 °C.", "one pair's passages over the highest saddle": {"100 °C": {"r²SCAN": -25.0, "PBEsol": -23.3, "RPBE": -22.0, "optB86b-vdW": -22.9}, "400 °C": {"r²SCAN": -8.2, "PBEsol": -7.2, "RPBE": -6.5, "optB86b-vdW": -7.0}, "800 °C": {"r²SCAN": -0.4, "PBEsol": 0.2, "RPBE": 0.7, "optB86b-vdW": 0.4}}}, "the lowest form, in r²SCAN": {"form": "The guest is on a site of Ti, 0.59 Å from its centre. Empty or shared sites: N (1.7 Å from the guest), N (2.1 Å from the guest), Ti (2.3 Å from the guest). An atom of N (3.6 Å from the guest) lies off the sites, 1.96 Å from an atom of Ti. An atom of N (3.8 Å from the guest) lies off the sites, 1.96 Å from an atom of Ti.", "guest's nearest atoms' distances, Å": {"N": [2.65, 3.37], "Ti": [2.75, 2.77, 2.85, 2.87, 2.97, 3.13, 3.16, 3.21, 3.22, 3.44]}, "guest's moment, μB": 0.0, "relaxation volume, Å³": 3.6, "atoms around the guest (x y z from it, Å)": "N -2.11 -1.56 -0.32; Ti 1.48 2.29 -0.31; Ti 2.05 -0.36 -1.83; Ti -0.51 -0.07 2.80; Ti -1.14 2.34 1.22; Ti -1.05 -2.52 1.18; Ti -1.13 2.28 -1.82; Ti -2.90 -0.40 1.16; Ti -1.00 -2.48 -1.78; Ti 1.47 -2.84 -0.31; N 3.00 -1.48 -0.35; Ti -2.91 -0.40 -1.79; Ti -0.46 -0.06 -3.41"}, "the highest saddle, in r²SCAN": {"on a hop in which": "an atom of Ti moves 2.75 Å", "guest's nearest atoms' distances, Å": {"N": [2.58], "Ti": [2.64, 2.73, 2.78, 2.81, 2.9, 2.92, 3.02, 3.2, 3.3, 3.3]}, "guest's moment, μB": 0.0, "relaxation volume, Å³": 6.7, "atoms around the guest (x y z from it, Å)": "N 1.17 1.63 1.62; Ti -1.14 0.58 -2.32; Ti -0.52 -2.22 1.50; Ti -0.48 -2.23 -1.60; Ti 2.35 -0.17 -1.54; Ti -2.43 0.02 1.58; Ti 2.49 0.02 1.51; Ti 0.06 0.46 2.99; Ti 2.16 2.36 -0.04; Ti 2.08 -2.56 -0.03; Ti -0.37 2.93 1.47; Ti -0.33 3.09 -1.55; N -1.41 -1.01 3.02"}, "path": {"about": "Energies here are r²SCAN's with the quicker settings, over form A, which is the lowest with the final ones. These hops can be repeated without end, and each round advances the guest by 1.51 Å along [0 0 1] on average.", "forms": {"A": {"energy, eV": 0.0, "form": "The guest is on a site of Ti, 0.59 Å from its centre. Empty or shared sites: N (1.7 Å from the guest), N (2.1 Å from the guest), Ti (2.3 Å from the guest). An atom of N (3.6 Å from the guest) lies off the sites, 1.96 Å from an atom of Ti. An atom of N (3.8 Å from the guest) lies off the sites, 1.96 Å from an atom of Ti."}, "B": {"energy, eV": 0.03, "form": "The guest is on a site of Ti, 0.26 Å from its centre. Empty or shared sites: N (1.9 Å from the guest), N (1.9 Å from the guest), Ti (3.1 Å from the guest). An atom of N (3.7 Å from the guest) lies off the sites, 1.96 Å from an atom of Ti. An atom of N (3.7 Å from the guest) lies off the sites, 1.95 Å from an atom of Ti."}, "C": {"energy, eV": 1.03, "form": "The guest is on a site of Ti, 0.38 Å from its centre. Empty or shared sites: N (1.8 Å from the guest), Ti (2.7 Å from the guest). An atom of N (3.7 Å from the guest) lies off the sites, 1.94 Å from an atom of Ti."}, "D": {"energy, eV": 0.67, "form": "The guest lies off the sites, 1.11 Å from the nearest. Empty or shared sites: N (1.1 Å from the guest), Ti (1.6 Å from the guest), Ti (1.6 Å from the guest). An atom of N (3.3 Å from the guest) lies off the sites, 1.93 Å from an atom of Ti."}, "E": {"energy, eV": 0.55, "form": "The guest is on a site of Ti, 0.31 Å from its centre. Empty or shared sites: N (1.8 Å from the guest), N (2.1 Å from the guest), Ti (2.9 Å from the guest). An atom of N (3.8 Å from the guest) lies off the sites, 1.93 Å from an atom of Ti. An atom of N (3.9 Å from the guest) lies off the sites, 1.92 Å from an atom of Ti."}, "F": {"energy, eV": 0.3, "form": "The guest is on a site of Ti, 0.6 Å from its centre. Empty or shared sites: N (1.7 Å from the guest), N (2.2 Å from the guest), Ti (2.3 Å from the guest). An atom of N (3.8 Å from the guest) lies off the sites, 1.93 Å from an atom of Ti. An atom of N (4.2 Å from the guest) lies off the sites, 1.94 Å from an atom of Ti."}, "G": {"energy, eV": 0.02, "form": "The guest lies off the sites, 1.24 Å from the nearest. Empty or shared sites: N (1.2 Å from the guest), Ti (1.4 Å from the guest), Ti (1.6 Å from the guest). An atom of N (3.5 Å from the guest) lies off the sites, 1.94 Å from an atom of Ti."}}, "hops": [{"from": "A", "to": "B", "in which": "an atom of Ti moves 3.02 Å", "top, eV": 1.93}, {"from": "B", "to": "C", "in which": "an atom of N moves 2.17 Å", "top, eV": 2.36}, {"from": "C", "to": "D", "in which": "the guest moves 1.2 Å", "top, eV": 1.03}, {"from": "D", "to": "C", "in which": "the guest moves 1.2 Å", "top, eV": 1.03}, {"from": "C", "to": "E", "in which": "an atom of N moves 2.14 Å", "top, eV": 2.11}, {"from": "E", "to": "F", "in which": "an atom of Ti moves 2.75 Å", "top, eV": 2.81}, {"from": "F", "to": "G", "in which": "an atom of N moves 2.18 Å", "top, eV": 1.74}, {"from": "G", "to": "A", "in which": "an atom of N moves 2.23 Å and the guest moves 1.06 Å", "top, eV": 2.22}]}, "notes_on_the_results": {"doubts": ["In r²SCAN the guest and a vacancy on the Ti sites still attract by 0.31 eV when 4.15 Å apart. If that comes from the cell's size, that site's solution, binding and activation energies are off by up to as much.", "The host's atoms are arranged otherwise in the lowest pair than round the lone vacancy. The other methods take r²SCAN's choice for each, which may itself make their binding energies differ."]}, "run_times": ["r²SCAN relaxation of the perfect supercell, in our DFT code (96 atoms): 59 s on 16 vCPUs (AMD EPYC).", "r²SCAN single points at the full cutoff, on the fine mesh with a search for lower electronic states, and on the coarse mesh, in our DFT code, 2 runs (95 to 96 atoms): 547 to 1,086 s each on 16 vCPUs (AMD EPYC, Intel Xeon).", "single points in PBEsol, RPBE, optB86b-vdW, in our DFT code, 2 runs (95 to 96 atoms): 85 to 91 s each on 8 vCPUs (AMD EPYC).", "relaxations of a reference crystal or molecule in each functional, in our DFT code, 8 runs (2 to 6 atoms): 7 to 54 s each on 8 vCPUs (AMD EPYC).", "a search for forms and paths with the learned potential PET-MAD-S 1.6, which only proposes structures (95 atoms): 1,597 s on 8 vCPUs (Intel Xeon).", "a stretch of the search for the lowest path, which is many r²SCAN relaxations and elastic bands, in our DFT code (95 atoms): 772 s on one H100.", "r²SCAN single points at the full cutoff, on the fine mesh with a search for lower electronic states, and on the coarse mesh, in our DFT code, 8 runs (95 to 96 atoms): 30 to 51 s each on one H100.", "single points in PBEsol, RPBE, optB86b-vdW, in our DFT code, 2 runs (95 to 96 atoms): 9 to 58 s each on one H100.", "a search for single sites' forms with the learned potential PET-MAD-S 1.6, which only proposes structures, 2 runs (95 to 96 atoms): 103 to 418 s each on 4 vCPUs (AMD EPYC).", "r²SCAN relaxations of one site, in our DFT code, 2 runs (95 to 96 atoms): 78 to 261 s each on 8 vCPUs (AMD EPYC, AMD EPYC 9755)."]}